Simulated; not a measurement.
{"material": "amorphous B₀.₈Hf₀.₂O₁.₆ on 4H-SiC", "family": "amorphous insulators on GaN and silicon carbide", "design": {"channel": "4H-SiC", "host": "B", "guest": "Hf", "share": 0.2, "nitrogen": 0}, "what": "one periodic stack of amorphous B₀.₈Hf₀.₂O₁.₆ and 4H-SiC(0001), with two interfaces", "formula": "Hf9B36C120H24O84Si120", "method": "Quenched from the melt with the learned potential PET-MAD, and partly relaxed in r²SCAN with the channel's inner planes held. The barriers use this stack's line-up, HSE06 edges for the channel, and dielectric-dependent PBE0 edges for the vibrating glass. The channel is two mirrored halves, whose backs are capped with hydrogen and face each other across a gap.", "check_against_measurements": {"summary": "Barriers for holes were compared with 18 photoemission values from three groups, mostly of simple oxides on GaN. A change of insulator within one group's values was 0.63 eV off, against 1.03 eV for predicting no change, but among the metal oxides alone it was hardly better than predicting no change. Barriers for electrons failed the same check (1.6 eV off, no better than no change), and oxynitrides, the interface's own dipole and the other properties are unchecked.", "properties": {"barrier for holes": {"bar": "missed, with an error in a change of 0.63 eV, where 0.5 was allowed and predicting no change gives 1.03", "least_change_taken_as_resolved": "0.65 eV"}}, "failed": {"barrier for electrons": "an error in a change of 1.63 eV, against a bar of 0.50 and 1.60 for predicting no change"}}, "known_limit": "Against 12 measured cases on GaN and SiC, ten of this method's conduction edges were within about 0.8 eV, as often high as low. MgO's was about 3 eV too low, and that of an oxide of Al and Ti 1.5 eV too high. So a change in the barrier for electrons between insulators was no better than predicting none.", "caveats": ["By our own rule, a cell is partly crystallised if its cations' strongest Bragg peak is over half a perfect crystal's. Glassy ones have 0.15 to 0.4 of it, and some lie between.", "The hybrid's gaps of these glasses can miss those of real films by about 2 eV either way. Silica's is 9.9 eV against a measured 8.9 (Afanas'ev and Stesmans, 2000), and MgO's barriers on GaN are 2.3 eV for holes and 0.1 for electrons, against a measured 1.2 and 2.8 (Supardan and colleagues, 2019)."], "quench_ps": 13.8, "partly_crystallised": false, "strongest_bragg_peak_of_the_cations": 0.146, "barriers_ev": {"electrons": 3.19, "holes": 2.709}, "r2scan_gap_at_one_k_point_ev": 3.047, "largest_force_left_ev_angstrom": 0.093, "structure_from_learned_potential": {"lattice_angstrom": [[9.228, 5.328, 0.0], [-9.228, 5.328, 0.0], [0.0, 0.0, 47.892]], "sites_fractional": [["Si", 0.9984, 0.5011, 0.5723], ["Si", 0.1673, 0.8336, 0.5726], ["Si", 0.9967, 0.0009, 0.5712], ["Si", 0.1718, 0.3367, 0.5726], ["Si", 0.3286, 0.6663, 0.5736], ["Si", 0.3291, 0.1634, 0.5724], ["Si", 0.4931, 0.4964, 0.5728], ["Si", 0.6683, 0.8363, 0.5719], ["Si", 0.5016, 0.0055, 0.572], ["Si", 0.6652, 0.3291, 0.5713], ["Si", 0.832, 0.6654, 0.5711], ["Si", 0.8346, 0.1638, 0.5708], ["C", 0.165, 0.6675, 0.5589], ["C", 0.3328, 0.9993, 0.559], ["C", 0.1652, 0.1669, 0.5591], ["C", 0.333, 0.5033, 0.5587], ["C", 0.4984, 0.8342, 0.5609], ["C", 0.4978, 0.3316, 0.5597], ["C", 0.6628, 0.6649, 0.5603], ["C", 0.8323, 0.9986, 0.5568], ["C", 0.6687, 0.166, 0.5581], ["C", 0.8305, 0.498, 0.5589], ["C", 0.0003, 0.8342, 0.5596], ["C", 0.0017, 0.334, 0.5602], ["Si", 0.1666, 0.6669, 0.5198], ["Si", 0.3331, 0.9996, 0.5197], ["Si", 0.1663, 0.1669, 0.5197], ["Si", 0.3331, 0.5008, 0.5197], ["Si", 0.4995, 0.8334, 0.5203], ["Si", 0.4994, 0.333, 0.5199], ["Si", 0.6655, 0.6662, 0.52], ["Si", 0.8331, 0.9997, 0.5186], ["Si", 0.667, 0.1662, 0.5192], ["Si", 0.8328, 0.4995, 0.5195], ["Si", 0.0004, 0.8336, 0.5197], ["Si", 0.0007, 0.3336, 0.52], ["C", 0.1667, 0.5, 0.5066], ["C", 0.3333, 0.8333, 0.5066], ["C", 0.1667, 1.0, 0.5066], ["C", 0.3333, 0.3333, 0.5066], ["C", 0.5, 0.6667, 0.5066], ["C", 0.5, 0.1667, 0.5066], ["C", 0.6667, 0.5, 0.5066], ["C", 0.8333, 0.8333, 0.5066], ["C", 0.6667, 1.0, 0.5066], ["C", 0.8333, 0.3333, 0.5066], ["C", 0.0, 0.6667, 0.5066], ["C", 0.0, 0.1667, 0.5066], ["Si", 0.1667, 0.5, 0.4671], ["Si", 0.3333, 0.8333, 0.4671], ["Si", 0.1667, 1.0, 0.4671], ["Si", 0.3333, 0.3333, 0.4671], ["Si", 0.5, 0.6667, 0.4671], ["Si", 0.5, 0.1667, 0.4671], ["Si", 0.6667, 0.5, 0.4671], ["Si", 0.8333, 0.8333, 0.4671], ["Si", 0.6667, 1.0, 0.4671], ["Si", 0.8333, 0.3333, 0.4671], ["Si", 0.0, 0.6667, 0.4671], ["Si", 0.0, 0.1667, 0.4671], ["C", 0.1667, 0.6667, 0.4539], ["C", 0.3333, 0.0, 0.4539], ["C", 0.1667, 0.1667, 0.4539], ["C", 0.3333, 0.5, 0.4539], ["C", 0.5, 0.8333, 0.4539], ["C", 0.5, 0.3333, 0.4539], ["C", 0.6667, 0.6667, 0.4539], ["C", 0.8333, 0.0, 0.4539], ["C", 0.6667, 0.1667, 0.4539], ["C", 0.8333, 0.5, 0.4539], ["C", 0.0, 0.8333, 0.4539], ["C", 0.0, 0.3333, 0.4539], ["Si", 0.1667, 0.6667, 0.4145], ["Si", 0.3333, 0.0, 0.4145], ["Si", 0.1667, 0.1667, 0.4145], ["Si", 0.3333, 0.5, 0.4145], ["Si", 0.5, 0.8333, 0.4145], ["Si", 0.5, 0.3333, 0.4145], ["Si", 0.6667, 0.6667, 0.4145], ["Si", 0.8333, 0.0, 0.4145], ["Si", 0.6667, 0.1667, 0.4145], ["Si", 0.8333, 0.5, 0.4145], ["Si", 0.0, 0.8333, 0.4145], ["Si", 0.0, 0.3333, 0.4145], ["C", 1.0, 0.5, 0.4015], ["C", 0.1667, 0.8333, 0.4015], ["C", 0.0, 0.0, 0.4015], ["C", 0.1667, 0.3333, 0.4015], ["C", 0.3333, 0.6667, 0.4015], ["C", 0.3333, 0.1667, 0.4015], ["C", 0.5, 0.5, 0.4015], ["C", 0.6667, 0.8333, 0.4015], ["C", 0.5, 1.0, 0.4015], ["C", 0.6667, 0.3333, 0.4015], ["C", 0.8333, 0.6667, 0.4015], ["C", 0.8333, 0.1667, 0.4015], ["Si", 1.0, 0.5, 0.3619], ["Si", 0.1667, 0.8333, 0.3619], ["Si", 0.0, 0.0, 0.3619], ["Si", 0.1667, 0.3333, 0.3619], ["Si", 0.3333, 0.6667, 0.3619], ["Si", 0.3333, 0.1667, 0.3619], ["Si", 0.5, 0.5, 0.3619], ["Si", 0.6667, 0.8333, 0.3619], ["Si", 0.5, 1.0, 0.3619], ["Si", 0.6667, 0.3333, 0.3619], ["Si", 0.8333, 0.6667, 0.3619], ["Si", 0.8333, 0.1667, 0.3619], ["C", 0.1667, 0.6667, 0.3487], ["C", 0.3333, 0.0, 0.3487], ["C", 0.1667, 0.1667, 0.3487], ["C", 0.3333, 0.5, 0.3487], ["C", 0.5, 0.8333, 0.3487], ["C", 0.5, 0.3333, 0.3487], ["C", 0.6667, 0.6667, 0.3487], ["C", 0.8333, 0.0, 0.3487], ["C", 0.6667, 0.1667, 0.3487], ["C", 0.8333, 0.5, 0.3487], ["C", 0.0, 0.8333, 0.3487], ["C", 0.0, 0.3333, 0.3487], ["H", 0.1667, 0.6667, 0.3264], ["H", 0.3333, 0.0, 0.3264], ["H", 0.1667, 0.1667, 0.3264], ["H", 0.3333, 0.5, 0.3264], ["H", 0.5, 0.8333, 0.3264], ["H", 0.5, 0.3333, 0.3264], ["H", 0.6667, 0.6667, 0.3264], ["H", 0.8333, 0.0, 0.3264], ["H", 0.6667, 0.1667, 0.3264], ["H", 0.8333, 0.5, 0.3264], ["H", 0.0, 0.8333, 0.3264], ["H", 0.0, 0.3333, 0.3264], ["Si", 0.9927, 0.4967, 0.9992], ["Si", 0.1679, 0.8318, 0.0007], ["Si", 0.9979, 0.9944, 0.0], ["Si", 0.1635, 0.3347, 0.9986], ["Si", 0.3293, 0.6712, 0.9996], ["Si", 0.3348, 0.1739, 0.0001], ["Si", 0.4988, 0.4972, 0.0003], ["Si", 0.6663, 0.8392, 0.0002], ["Si", 0.5023, 0.0089, 0.0007], ["Si", 0.6633, 0.3298, 0.0028], ["Si", 0.8352, 0.6721, 0.0001], ["Si", 0.8305, 0.1604, 0.0005], ["C", 0.1613, 0.6626, 0.0134], ["C", 0.3326, 0.0038, 0.0126], ["C", 0.1638, 0.1671, 0.0118], ["C", 0.332, 0.5027, 0.0117], ["C", 0.4978, 0.837, 0.0125], ["C", 0.499, 0.3343, 0.0149], ["C", 0.6647, 0.6688, 0.0118], ["C", 0.8345, 0.9984, 0.0141], ["C", 0.669, 0.1665, 0.0149], ["C", 0.8303, 0.5018, 0.0126], ["C", 0.0028, 0.8333, 0.0139], ["C", 0.9963, 0.3318, 0.012], ["Si", 0.1653, 0.6654, 0.0526], ["Si", 0.3332, 0.001, 0.0525], ["Si", 0.1659, 0.1667, 0.0521], ["Si", 0.3329, 0.5005, 0.052], ["Si", 0.4996, 0.8341, 0.0524], ["Si", 0.4995, 0.3333, 0.0534], ["Si", 0.6662, 0.6671, 0.0522], ["Si", 0.8337, 0.9998, 0.0529], ["Si", 0.6672, 0.1661, 0.0534], ["Si", 0.8333, 0.5009, 0.0525], ["Si", 0.0008, 0.8334, 0.0529], ["Si", 0.9994, 0.3331, 0.0521], ["C", 0.1667, 0.5, 0.0656], ["C", 0.3333, 0.8333, 0.0656], ["C", 0.1667, 1.0, 0.0656], ["C", 0.3333, 0.3333, 0.0656], ["C", 0.5, 0.6667, 0.0656], ["C", 0.5, 0.1667, 0.0656], ["C", 0.6667, 0.5, 0.0656], ["C", 0.8333, 0.8333, 0.0656], ["C", 0.6667, 1.0, 0.0656], ["C", 0.8333, 0.3333, 0.0656], ["C", 0.0, 0.6667, 0.0656], ["C", 0.0, 0.1667, 0.0656], ["Si", 0.1667, 0.5, 0.1051], ["Si", 0.3333, 0.8333, 0.1051], ["Si", 0.1667, 1.0, 0.1051], ["Si", 0.3333, 0.3333, 0.1051], ["Si", 0.5, 0.6667, 0.1051], ["Si", 0.5, 0.1667, 0.1051], ["Si", 0.6667, 0.5, 0.1051], ["Si", 0.8333, 0.8333, 0.1051], ["Si", 0.6667, 1.0, 0.1051], ["Si", 0.8333, 0.3333, 0.1051], ["Si", 0.0, 0.6667, 0.1051], ["Si", 0.0, 0.1667, 0.1051], ["C", 0.1667, 0.6667, 0.1183], ["C", 0.3333, 0.0, 0.1183], ["C", 0.1667, 0.1667, 0.1183], ["C", 0.3333, 0.5, 0.1183], ["C", 0.5, 0.8333, 0.1183], ["C", 0.5, 0.3333, 0.1183], ["C", 0.6667, 0.6667, 0.1183], ["C", 0.8333, 0.0, 0.1183], ["C", 0.6667, 0.1667, 0.1183], ["C", 0.8333, 0.5, 0.1183], ["C", 0.0, 0.8333, 0.1183], ["C", 0.0, 0.3333, 0.1183], ["Si", 0.1667, 0.6667, 0.1577], ["Si", 0.3333, 0.0, 0.1577], ["Si", 0.1667, 0.1667, 0.1577], ["Si", 0.3333, 0.5, 0.1577], ["Si", 0.5, 0.8333, 0.1577], ["Si", 0.5, 0.3333, 0.1577], ["Si", 0.6667, 0.6667, 0.1577], ["Si", 0.8333, 0.0, 0.1577], ["Si", 0.6667, 0.1667, 0.1577], ["Si", 0.8333, 0.5, 0.1577], ["Si", 0.0, 0.8333, 0.1577], ["Si", 0.0, 0.3333, 0.1577], ["C", 1.0, 0.5, 0.1708], ["C", 0.1667, 0.8333, 0.1708], ["C", 0.0, 0.0, 0.1708], ["C", 0.1667, 0.3333, 0.1708], ["C", 0.3333, 0.6667, 0.1708], ["C", 0.3333, 0.1667, 0.1708], ["C", 0.5, 0.5, 0.1708], ["C", 0.6667, 0.8333, 0.1708], ["C", 0.5, 1.0, 0.1708], ["C", 0.6667, 0.3333, 0.1708], ["C", 0.8333, 0.6667, 0.1708], ["C", 0.8333, 0.1667, 0.1708], ["Si", 1.0, 0.5, 0.2103], ["Si", 0.1667, 0.8333, 0.2103], ["Si", 0.0, 0.0, 0.2103], ["Si", 0.1667, 0.3333, 0.2103], ["Si", 0.3333, 0.6667, 0.2103], ["Si", 0.3333, 0.1667, 0.2103], ["Si", 0.5, 0.5, 0.2103], ["Si", 0.6667, 0.8333, 0.2103], ["Si", 0.5, 1.0, 0.2103], ["Si", 0.6667, 0.3333, 0.2103], ["Si", 0.8333, 0.6667, 0.2103], ["Si", 0.8333, 0.1667, 0.2103], ["C", 0.1667, 0.6667, 0.2235], ["C", 0.3333, 0.0, 0.2235], ["C", 0.1667, 0.1667, 0.2235], ["C", 0.3333, 0.5, 0.2235], ["C", 0.5, 0.8333, 0.2235], ["C", 0.5, 0.3333, 0.2235], ["C", 0.6667, 0.6667, 0.2235], ["C", 0.8333, 0.0, 0.2235], ["C", 0.6667, 0.1667, 0.2235], ["C", 0.8333, 0.5, 0.2235], ["C", 0.0, 0.8333, 0.2235], ["C", 0.0, 0.3333, 0.2235], ["H", 0.1667, 0.6667, 0.2458], ["H", 0.3333, 0.0, 0.2458], ["H", 0.1667, 0.1667, 0.2458], ["H", 0.3333, 0.5, 0.2458], ["H", 0.5, 0.8333, 0.2458], ["H", 0.5, 0.3333, 0.2458], ["H", 0.6667, 0.6667, 0.2458], ["H", 0.8333, 0.0, 0.2458], ["H", 0.6667, 0.1667, 0.2458], ["H", 0.8333, 0.5, 0.2458], ["H", 0.0, 0.8333, 0.2458], ["H", 0.0, 0.3333, 0.2458], ["O", 0.0759, 0.0265, 0.7098], ["B", 0.5662, 0.1801, 0.6669], ["B", 0.3326, 0.4004, 0.6205], ["O", 0.3102, 0.6631, 0.6075], ["B", 0.6131, 0.1719, 0.6186], ["B", 0.6732, 0.3348, 0.915], ["O", 0.1094, 0.5092, 0.6624], ["O", 0.2053, 0.523, 0.8073], ["O", 0.65, 0.4734, 0.7807], ["B", 0.7304, 0.0002, 0.9523], ["Hf", 0.1839, 0.3599, 0.9238], ["O", 0.5188, 0.9632, 0.7769], ["O", 0.6757, 0.8689, 0.9663], ["O", 0.5135, 0.0396, 0.6064], ["O", 0.3727, 0.5855, 0.7185], ["O", 0.1919, 0.8921, 0.7021], ["O", 0.788, 0.1286, 0.7026], ["O", 0.8345, 0.6623, 0.6049], ["O", 0.4887, 0.4697, 0.9664], ["B", 0.9051, 0.8304, 0.9522], ["B", 0.1285, 0.0833, 0.8932], ["O", 0.9173, 0.4292, 0.7769], ["B", 0.689, 0.6021, 0.7684], ["B", 0.8337, 0.0009, 0.608], ["O", 0.0848, 0.1729, 0.9055], ["O", 0.4278, 0.1436, 0.662], ["O", 0.8331, 0.1308, 0.605], ["O", 0.5172, 0.8191, 0.8133], ["Hf", 0.4271, 0.3243, 0.8765], ["O", 0.8755, 0.8234, 0.925], ["Hf", 0.7113, 0.3307, 0.7839], ["O", 0.1684, 0.3591, 0.7341], ["O", 0.9065, 0.1108, 0.7472], ["O", 0.4699, 0.0412, 0.8478], ["B", 0.6657, 0.6942, 0.8694], ["O", 0.6918, 0.8768, 0.7027], ["B", 0.2686, 0.7787, 0.9527], ["O", 0.9805, 0.9634, 0.966], ["O", 0.5147, 0.0404, 0.9666], ["O", 0.1615, 0.3391, 0.9647], ["B", 0.2884, 0.4368, 0.7174], ["O", 0.9639, 0.0008, 0.6054], ["O", 0.2627, 0.8294, 0.6592], ["Hf", 0.1049, 0.4443, 0.7726], ["B", 0.2913, 0.6593, 0.7238], ["O", 0.3013, 0.8617, 0.8776], ["O", 0.3686, 0.3458, 0.9256], ["B", 0.4432, 0.9608, 0.871], ["O", 0.2901, 0.3716, 0.8566], ["O", 0.8399, 0.686, 0.6967], ["O", 0.791, 0.7286, 0.781], ["O", 0.6251, 0.1883, 0.7536], ["O", 0.8136, 0.1324, 0.9663], ["O", 0.2056, 0.6207, 0.7459], ["O", 0.027, 0.9435, 0.8862], ["B", 0.2528, 0.8235, 0.6885], ["B", 0.5731, 0.0445, 0.753], ["O", 0.9481, 0.6648, 0.65], ["B", 0.0619, 0.5329, 0.8945], ["O", 0.0331, 0.4436, 0.9194], ["O", 0.851, 0.7, 0.9664], ["O", 0.9788, 0.487, 0.9651], ["B", 0.0104, 0.3818, 0.6742], ["B", 0.1284, 0.9682, 0.6915], ["O", 0.65, 0.1724, 0.6458], ["O", 0.5713, 0.971, 0.7291], ["O", 0.3123, 0.1477, 0.606], ["B", 0.7934, 0.8573, 0.781], ["Hf", 0.1499, 0.6457, 0.6324], ["O", 0.6208, 0.3774, 0.8946], ["O", 0.8095, 0.4269, 0.9265], ["B", 0.3909, 0.4241, 0.6732], ["O", 0.6503, 0.7557, 0.8454], ["B", 0.5954, 0.9147, 0.907], ["O", 0.5256, 0.5357, 0.6767], ["B", 0.4058, 0.3395, 0.9525], ["B", 0.8671, 0.6995, 0.6699], ["O", 0.8836, 0.3701, 0.6856], ["B", 0.4599, 0.6355, 0.8975], ["B", 0.7684, 0.2427, 0.6937], ["O", 0.0947, 0.6717, 0.8997], ["O", 0.6513, 0.2186, 0.8183], ["Hf", 0.2318, 0.5081, 0.8468], ["O", 0.0338, 0.2697, 0.6767], ["O", 0.4076, 0.6946, 0.8538], ["O", 0.5889, 0.1951, 0.9263], ["O", 0.6301, 0.2201, 0.6925], ["O", 0.5394, 0.5819, 0.8827], ["O", 0.703, 0.0066, 0.9251], ["O", 0.7041, 0.8716, 0.6058], ["B", 0.5708, 0.8808, 0.7882], ["O", 0.5437, 0.7696, 0.9088], ["O", 0.4651, 0.4771, 0.6069], ["B", 0.9567, 0.1136, 0.774], ["O", 0.6471, 0.3031, 0.9695], ["O", 0.1165, 0.9843, 0.6633], ["O", 0.3172, 0.5476, 0.9034], ["O", 0.3232, 0.3719, 0.6483], ["O", 0.2684, 0.1309, 0.8868], ["O", 0.7937, 0.739, 0.6504], ["B", 0.9318, 0.449, 0.9383], ["B", 0.9017, 0.8382, 0.897], ["O", 0.0005, 0.512, 0.6058], ["O", 0.2021, 0.3477, 0.6064], ["Hf", 0.2684, 0.0103, 0.6376], ["O", 0.045, 0.2424, 0.7858], ["O", 0.0626, 0.4749, 0.8701], ["O", 0.4931, 0.2721, 0.843], ["O", 0.9166, 0.9833, 0.7871], ["O", 0.3506, 0.2063, 0.966], ["O", 0.6319, 0.6052, 0.743], ["O", 0.798, 0.7388, 0.8796], ["B", 0.5403, 0.1784, 0.8367], ["O", 0.3198, 0.6966, 0.9656], ["B", 0.8577, 0.6911, 0.6315], ["B", 0.6793, 0.9888, 0.7121], ["B", 0.5269, 0.7572, 0.8371], ["O", 0.5591, 0.9777, 0.8865], ["O", 0.6638, 0.3022, 0.6053], ["Hf", 0.648, 0.675, 0.7055], ["Hf", 0.0212, 0.1729, 0.7125], ["B", 0.2354, 0.7882, 0.9009], ["O", 0.6693, 0.8599, 0.7739], ["B", 0.5823, 0.1768, 0.9541], ["O", 0.3072, 0.357, 0.6972], ["O", 0.1735, 0.8365, 0.6075], ["O", 0.3078, 0.7509, 0.7022], ["O", 0.3063, 0.8211, 0.9259], ["O", 0.1842, 0.824, 0.9665]]}, "structure_after_r2scan": {"lattice_angstrom": [[9.228, 5.328, 0.0], [-9.228, 5.328, 0.0], [0.0, 0.0, 47.892]], "sites_fractional": [["Si", 0.9986, 0.5001, 0.5722], ["Si", 0.168, 0.8322, 0.5725], ["Si", 0.9971, 0.0, 0.5713], ["Si", 0.1725, 0.3354, 0.5728], ["Si", 0.3289, 0.6646, 0.5735], ["Si", 0.3292, 0.1622, 0.5726], ["Si", 0.494, 0.4957, 0.5726], ["Si", 0.6678, 0.835, 0.572], ["Si", 0.5018, 0.005, 0.5722], ["Si", 0.6659, 0.329, 0.5713], ["Si", 0.8317, 0.6646, 0.5712], ["Si", 0.8351, 0.1635, 0.5708], ["C", 0.1653, 0.6663, 0.5588], ["C", 0.3331, 0.9986, 0.5591], ["C", 0.1654, 0.1658, 0.5593], ["C", 0.3334, 0.502, 0.5587], ["C", 0.4985, 0.8337, 0.561], ["C", 0.4982, 0.3306, 0.5598], ["C", 0.6633, 0.6644, 0.5602], ["C", 0.8324, 0.9979, 0.5567], ["C", 0.669, 0.1655, 0.5581], ["C", 0.8309, 0.4979, 0.559], ["C", 0.0005, 0.8332, 0.5599], ["C", 0.0023, 0.3333, 0.5603], ["Si", 0.1666, 0.6667, 0.5198], ["Si", 0.3332, 0.9995, 0.5197], ["Si", 0.1663, 0.1666, 0.5198], ["Si", 0.3331, 0.5006, 0.5197], ["Si", 0.4995, 0.8333, 0.5203], ["Si", 0.4994, 0.3327, 0.52], ["Si", 0.6654, 0.6661, 0.52], ["Si", 0.8331, 0.9996, 0.5187], ["Si", 0.667, 0.166, 0.5192], ["Si", 0.8328, 0.4994, 0.5196], ["Si", 0.0005, 0.8335, 0.5198], ["Si", 0.0009, 0.3334, 0.5201], ["C", 0.1667, 0.5, 0.5066], ["C", 0.3333, 0.8333, 0.5066], ["C", 0.1667, 1.0, 0.5066], ["C", 0.3333, 0.3333, 0.5066], ["C", 0.5, 0.6667, 0.5066], ["C", 0.5, 0.1667, 0.5066], ["C", 0.6667, 0.5, 0.5066], ["C", 0.8333, 0.8333, 0.5066], ["C", 0.6667, 1.0, 0.5066], ["C", 0.8333, 0.3333, 0.5066], ["C", 0.0, 0.6667, 0.5066], ["C", 0.0, 0.1667, 0.5066], ["Si", 0.1667, 0.5, 0.4671], ["Si", 0.3333, 0.8333, 0.4671], ["Si", 0.1667, 1.0, 0.4671], ["Si", 0.3333, 0.3333, 0.4671], ["Si", 0.5, 0.6667, 0.4671], ["Si", 0.5, 0.1667, 0.4671], ["Si", 0.6667, 0.5, 0.4671], ["Si", 0.8333, 0.8333, 0.4671], ["Si", 0.6667, 1.0, 0.4671], ["Si", 0.8333, 0.3333, 0.4671], ["Si", 0.0, 0.6667, 0.4671], ["Si", 0.0, 0.1667, 0.4671], ["C", 0.1667, 0.6667, 0.4539], ["C", 0.3333, 0.0, 0.4539], ["C", 0.1667, 0.1667, 0.4539], ["C", 0.3333, 0.5, 0.4539], ["C", 0.5, 0.8333, 0.4539], ["C", 0.5, 0.3333, 0.4539], ["C", 0.6667, 0.6667, 0.4539], ["C", 0.8333, 0.0, 0.4539], ["C", 0.6667, 0.1667, 0.4539], ["C", 0.8333, 0.5, 0.4539], ["C", 0.0, 0.8333, 0.4539], ["C", 0.0, 0.3333, 0.4539], ["Si", 0.1667, 0.6667, 0.4145], ["Si", 0.3333, 0.0, 0.4145], ["Si", 0.1667, 0.1667, 0.4145], ["Si", 0.3333, 0.5, 0.4145], ["Si", 0.5, 0.8333, 0.4145], ["Si", 0.5, 0.3333, 0.4145], ["Si", 0.6667, 0.6667, 0.4145], ["Si", 0.8333, 0.0, 0.4145], ["Si", 0.6667, 0.1667, 0.4145], ["Si", 0.8333, 0.5, 0.4145], ["Si", 0.0, 0.8333, 0.4145], ["Si", 0.0, 0.3333, 0.4145], ["C", 1.0, 0.5, 0.4015], ["C", 0.1667, 0.8333, 0.4015], ["C", 0.0, 0.0, 0.4015], ["C", 0.1667, 0.3333, 0.4015], ["C", 0.3333, 0.6667, 0.4015], ["C", 0.3333, 0.1667, 0.4015], ["C", 0.5, 0.5, 0.4015], ["C", 0.6667, 0.8333, 0.4015], ["C", 0.5, 1.0, 0.4015], ["C", 0.6667, 0.3333, 0.4015], ["C", 0.8333, 0.6667, 0.4015], ["C", 0.8333, 0.1667, 0.4015], ["Si", 1.0, 0.5, 0.3619], ["Si", 0.1667, 0.8333, 0.3619], ["Si", 0.0, 0.0, 0.3619], ["Si", 0.1667, 0.3333, 0.3619], ["Si", 0.3333, 0.6667, 0.3619], ["Si", 0.3333, 0.1667, 0.3619], ["Si", 0.5, 0.5, 0.3619], ["Si", 0.6667, 0.8333, 0.3619], ["Si", 0.5, 1.0, 0.3619], ["Si", 0.6667, 0.3333, 0.3619], ["Si", 0.8333, 0.6667, 0.3619], ["Si", 0.8333, 0.1667, 0.3619], ["C", 0.1667, 0.6667, 0.3487], ["C", 0.3333, 0.0, 0.3487], ["C", 0.1667, 0.1667, 0.3487], ["C", 0.3333, 0.5, 0.3487], ["C", 0.5, 0.8333, 0.3487], ["C", 0.5, 0.3333, 0.3487], ["C", 0.6667, 0.6667, 0.3487], ["C", 0.8333, 0.0, 0.3487], ["C", 0.6667, 0.1667, 0.3487], ["C", 0.8333, 0.5, 0.3487], ["C", 0.0, 0.8333, 0.3487], ["C", 0.0, 0.3333, 0.3487], ["H", 0.1667, 0.6667, 0.3264], ["H", 0.3333, 0.0, 0.3264], ["H", 0.1667, 0.1667, 0.3264], ["H", 0.3333, 0.5, 0.3264], ["H", 0.5, 0.8333, 0.3264], ["H", 0.5, 0.3333, 0.3264], ["H", 0.6667, 0.6667, 0.3264], ["H", 0.8333, 0.0, 0.3264], ["H", 0.6667, 0.1667, 0.3264], ["H", 0.8333, 0.5, 0.3264], ["H", 0.0, 0.8333, 0.3264], ["H", 0.0, 0.3333, 0.3264], ["Si", 0.9951, 0.4971, 0.9992], ["Si", 0.1701, 0.8318, 0.0007], ["Si", 0.9998, 0.9954, 0.0006], ["Si", 0.1657, 0.3352, 0.9981], ["Si", 0.3311, 0.6707, 0.9995], ["Si", 0.3363, 0.1736, 0.9999], ["Si", 0.5006, 0.4973, 0.0003], ["Si", 0.6682, 0.8383, 0.0003], ["Si", 0.5036, 0.0075, 0.0008], ["Si", 0.6644, 0.3294, 0.0021], ["Si", 0.8375, 0.6727, 0.9996], ["Si", 0.8321, 0.1602, 0.0007], ["C", 0.1629, 0.6625, 0.0134], ["C", 0.3342, 0.0038, 0.0126], ["C", 0.1658, 0.1679, 0.0118], ["C", 0.3338, 0.5027, 0.0116], ["C", 0.4994, 0.8362, 0.0125], ["C", 0.501, 0.3342, 0.0148], ["C", 0.6669, 0.6685, 0.0117], ["C", 0.8359, 0.9984, 0.0143], ["C", 0.6703, 0.1667, 0.0148], ["C", 0.8315, 0.5016, 0.0122], ["C", 0.0046, 0.8332, 0.0139], ["C", 0.9982, 0.332, 0.0119], ["Si", 0.1655, 0.6653, 0.0526], ["Si", 0.3334, 0.0011, 0.0524], ["Si", 0.1663, 0.1669, 0.052], ["Si", 0.333, 0.5006, 0.0519], ["Si", 0.4998, 0.8339, 0.0523], ["Si", 0.4999, 0.3332, 0.0532], ["Si", 0.6667, 0.6669, 0.052], ["Si", 0.8339, 0.9998, 0.053], ["Si", 0.6674, 0.1663, 0.0532], ["Si", 0.8332, 0.5007, 0.0522], ["Si", 0.001, 0.8331, 0.0528], ["Si", 0.9997, 0.333, 0.052], ["C", 0.1667, 0.5, 0.0656], ["C", 0.3333, 0.8333, 0.0656], ["C", 0.1667, 1.0, 0.0656], ["C", 0.3333, 0.3333, 0.0656], ["C", 0.5, 0.6667, 0.0656], ["C", 0.5, 0.1667, 0.0656], ["C", 0.6667, 0.5, 0.0656], ["C", 0.8333, 0.8333, 0.0656], ["C", 0.6667, 1.0, 0.0656], ["C", 0.8333, 0.3333, 0.0656], ["C", 0.0, 0.6667, 0.0656], ["C", 0.0, 0.1667, 0.0656], ["Si", 0.1667, 0.5, 0.1051], ["Si", 0.3333, 0.8333, 0.1051], ["Si", 0.1667, 1.0, 0.1051], ["Si", 0.3333, 0.3333, 0.1051], ["Si", 0.5, 0.6667, 0.1051], ["Si", 0.5, 0.1667, 0.1051], ["Si", 0.6667, 0.5, 0.1051], ["Si", 0.8333, 0.8333, 0.1051], ["Si", 0.6667, 1.0, 0.1051], ["Si", 0.8333, 0.3333, 0.1051], ["Si", 0.0, 0.6667, 0.1051], ["Si", 0.0, 0.1667, 0.1051], ["C", 0.1667, 0.6667, 0.1183], ["C", 0.3333, 0.0, 0.1183], ["C", 0.1667, 0.1667, 0.1183], ["C", 0.3333, 0.5, 0.1183], ["C", 0.5, 0.8333, 0.1183], ["C", 0.5, 0.3333, 0.1183], ["C", 0.6667, 0.6667, 0.1183], ["C", 0.8333, 0.0, 0.1183], ["C", 0.6667, 0.1667, 0.1183], ["C", 0.8333, 0.5, 0.1183], ["C", 0.0, 0.8333, 0.1183], ["C", 0.0, 0.3333, 0.1183], ["Si", 0.1667, 0.6667, 0.1577], ["Si", 0.3333, 0.0, 0.1577], ["Si", 0.1667, 0.1667, 0.1577], ["Si", 0.3333, 0.5, 0.1577], ["Si", 0.5, 0.8333, 0.1577], ["Si", 0.5, 0.3333, 0.1577], ["Si", 0.6667, 0.6667, 0.1577], ["Si", 0.8333, 0.0, 0.1577], ["Si", 0.6667, 0.1667, 0.1577], ["Si", 0.8333, 0.5, 0.1577], ["Si", 0.0, 0.8333, 0.1577], ["Si", 0.0, 0.3333, 0.1577], ["C", 1.0, 0.5, 0.1708], ["C", 0.1667, 0.8333, 0.1708], ["C", 0.0, 0.0, 0.1708], ["C", 0.1667, 0.3333, 0.1708], ["C", 0.3333, 0.6667, 0.1708], ["C", 0.3333, 0.1667, 0.1708], ["C", 0.5, 0.5, 0.1708], ["C", 0.6667, 0.8333, 0.1708], ["C", 0.5, 1.0, 0.1708], ["C", 0.6667, 0.3333, 0.1708], ["C", 0.8333, 0.6667, 0.1708], ["C", 0.8333, 0.1667, 0.1708], ["Si", 1.0, 0.5, 0.2103], ["Si", 0.1667, 0.8333, 0.2103], ["Si", 0.0, 0.0, 0.2103], ["Si", 0.1667, 0.3333, 0.2103], ["Si", 0.3333, 0.6667, 0.2103], ["Si", 0.3333, 0.1667, 0.2103], ["Si", 0.5, 0.5, 0.2103], ["Si", 0.6667, 0.8333, 0.2103], ["Si", 0.5, 1.0, 0.2103], ["Si", 0.6667, 0.3333, 0.2103], ["Si", 0.8333, 0.6667, 0.2103], ["Si", 0.8333, 0.1667, 0.2103], ["C", 0.1667, 0.6667, 0.2235], ["C", 0.3333, 0.0, 0.2235], ["C", 0.1667, 0.1667, 0.2235], ["C", 0.3333, 0.5, 0.2235], ["C", 0.5, 0.8333, 0.2235], ["C", 0.5, 0.3333, 0.2235], ["C", 0.6667, 0.6667, 0.2235], ["C", 0.8333, 0.0, 0.2235], ["C", 0.6667, 0.1667, 0.2235], ["C", 0.8333, 0.5, 0.2235], ["C", 0.0, 0.8333, 0.2235], ["C", 0.0, 0.3333, 0.2235], ["H", 0.1667, 0.6667, 0.2458], ["H", 0.3333, 0.0, 0.2458], ["H", 0.1667, 0.1667, 0.2458], ["H", 0.3333, 0.5, 0.2458], ["H", 0.5, 0.8333, 0.2458], ["H", 0.5, 0.3333, 0.2458], ["H", 0.6667, 0.6667, 0.2458], ["H", 0.8333, 0.0, 0.2458], ["H", 0.6667, 0.1667, 0.2458], ["H", 0.8333, 0.5, 0.2458], ["H", 0.0, 0.8333, 0.2458], ["H", 0.0, 0.3333, 0.2458], ["O", 0.0996, 0.0241, 0.7106], ["B", 0.5797, 0.1625, 0.6669], ["B", 0.3367, 0.3954, 0.6203], ["O", 0.3109, 0.6585, 0.6074], ["B", 0.6208, 0.1739, 0.6184], ["B", 0.6876, 0.3239, 0.9148], ["O", 0.1035, 0.5097, 0.6633], ["O", 0.2512, 0.5486, 0.8097], ["O", 0.7239, 0.497, 0.7742], ["B", 0.7414, 0.9973, 0.9526], ["Hf", 0.2005, 0.3712, 0.9231], ["O", 0.6084, 0.9979, 0.7846], ["O", 0.6798, 0.8664, 0.9665], ["O", 0.5142, 0.0412, 0.6068], ["O", 0.4051, 0.5819, 0.7146], ["O", 0.2155, 0.8883, 0.7023], ["O", 0.8158, 0.1187, 0.7059], ["O", 0.8295, 0.6602, 0.6051], ["O", 0.4933, 0.4704, 0.9665], ["B", 0.941, 0.8362, 0.9525], ["B", 0.1371, 0.0989, 0.8896], ["O", 0.9715, 0.4285, 0.7775], ["B", 0.7475, 0.6236, 0.7632], ["B", 0.8331, 0.9997, 0.608], ["O", 0.0999, 0.1919, 0.9029], ["O", 0.4433, 0.1342, 0.662], ["O", 0.8328, 0.1297, 0.6049], ["O", 0.5632, 0.8555, 0.8239], ["Hf", 0.4462, 0.3351, 0.876], ["O", 0.9786, 0.8449, 0.9255], ["Hf", 0.7663, 0.3455, 0.783], ["O", 0.2132, 0.3607, 0.7356], ["O", 0.9499, 0.1192, 0.7513], ["O", 0.5228, 0.0927, 0.8519], ["B", 0.6987, 0.6952, 0.8752], ["O", 0.6969, 0.8658, 0.6997], ["B", 0.2692, 0.7761, 0.9525], ["O", 0.9879, 0.9663, 0.9667], ["O", 0.5178, 0.036, 0.9666], ["O", 0.1669, 0.3419, 0.9641], ["B", 0.3218, 0.4317, 0.7164], ["O", 0.9631, 0.9994, 0.6054], ["O", 0.2782, 0.8246, 0.6586], ["Hf", 0.1631, 0.4551, 0.7747], ["B", 0.3283, 0.6594, 0.7222], ["O", 0.3507, 0.9005, 0.879], ["O", 0.3775, 0.3482, 0.9255], ["B", 0.4929, 0.9941, 0.872], ["O", 0.3141, 0.3797, 0.8529], ["O", 0.8627, 0.6909, 0.696], ["O", 0.8563, 0.7538, 0.7736], ["O", 0.683, 0.1932, 0.7538], ["O", 0.8162, 0.1303, 0.9665], ["O", 0.2566, 0.6247, 0.7461], ["O", 0.0253, 0.9615, 0.882], ["B", 0.2752, 0.8204, 0.688], ["B", 0.6391, 0.0522, 0.758], ["O", 0.9595, 0.6716, 0.6483], ["B", 0.087, 0.5378, 0.8922], ["O", 0.0681, 0.4804, 0.9203], ["O", 0.8612, 0.7036, 0.9657], ["O", 0.9838, 0.4895, 0.9651], ["B", 0.0189, 0.3847, 0.6772], ["B", 0.1504, 0.9641, 0.6922], ["O", 0.6671, 0.1744, 0.6449], ["O", 0.6197, 0.9567, 0.7366], ["O", 0.3135, 0.1458, 0.6063], ["B", 0.841, 0.8642, 0.7839], ["Hf", 0.1509, 0.6416, 0.6321], ["O", 0.6277, 0.3635, 0.8954], ["O", 0.8265, 0.4167, 0.9245], ["B", 0.4114, 0.41, 0.6718], ["O", 0.6991, 0.783, 0.8537], ["B", 0.6233, 0.9134, 0.9059], ["O", 0.5504, 0.5149, 0.6741], ["B", 0.4115, 0.3403, 0.9527], ["B", 0.8869, 0.7096, 0.6692], ["O", 0.8827, 0.3534, 0.6872], ["B", 0.4721, 0.6475, 0.8907], ["B", 0.7798, 0.2198, 0.6957], ["O", 0.1399, 0.6827, 0.8886], ["O", 0.6968, 0.2589, 0.8193], ["Hf", 0.2549, 0.516, 0.8496], ["O", 0.0651, 0.2906, 0.6825], ["O", 0.4498, 0.6992, 0.861], ["O", 0.6087, 0.1842, 0.9262], ["O", 0.6352, 0.1744, 0.6931], ["O", 0.5629, 0.5802, 0.8836], ["O", 0.7288, 0.0019, 0.9247], ["O", 0.7034, 0.8707, 0.6058], ["B", 0.6285, 0.8983, 0.7984], ["O", 0.5539, 0.7674, 0.9085], ["O", 0.4679, 0.4762, 0.6067], ["B", 0.0073, 0.1246, 0.7777], ["O", 0.6481, 0.2998, 0.9686], ["O", 0.1339, 0.978, 0.664], ["O", 0.3276, 0.5453, 0.8983], ["O", 0.331, 0.3631, 0.648], ["O", 0.276, 0.1412, 0.8835], ["O", 0.808, 0.7492, 0.6509], ["B", 0.9507, 0.4586, 0.9377], ["B", 0.9418, 0.8463, 0.8982], ["O", 0.001, 0.5099, 0.6058], ["O", 0.205, 0.3449, 0.6066], ["Hf", 0.2829, 0.007, 0.6371], ["O", 0.1062, 0.2541, 0.7881], ["O", 0.0681, 0.4496, 0.8708], ["O", 0.532, 0.312, 0.8418], ["O", 0.9571, 0.9948, 0.7914], ["O", 0.3538, 0.2066, 0.9659], ["O", 0.6648, 0.6205, 0.7409], ["O", 0.82, 0.7234, 0.8886], ["B", 0.5861, 0.2222, 0.8379], ["O", 0.3208, 0.6943, 0.9655], ["B", 0.863, 0.6956, 0.6311], ["B", 0.705, 0.9768, 0.7143], ["B", 0.5758, 0.7822, 0.8455], ["O", 0.6044, 0.9832, 0.8838], ["O", 0.6673, 0.3031, 0.6052], ["Hf", 0.6616, 0.6671, 0.7024], ["Hf", 0.0522, 0.1753, 0.7154], ["B", 0.2664, 0.8016, 0.8982], ["O", 0.7017, 0.8357, 0.7877], ["B", 0.5909, 0.1711, 0.954], ["O", 0.3361, 0.346, 0.6969], ["O", 0.1773, 0.8336, 0.6074], ["O", 0.3355, 0.7498, 0.7011], ["O", 0.3034, 0.8141, 0.9255], ["O", 0.187, 0.8236, 0.9666]]}, "definitions": "The barrier for holes is the channel's valence edge less the insulator's, and that for electrons is the insulator's conduction edge less the channel's. By our own rule, the glass's valence edge passes over one filled level for every 20 anions, which in oxides usually puts it 0.2 to 0.7 eV under the highest, and with nitrogen can put it further. Its conduction edge passes over up to as many empty levels that are spread over fewer than ten atoms.", "run_times": ["r²SCAN and HSE06 on the channel's crystal (8 atoms): 8 s on 16 vCPUs (Intel Xeon).", "melt, quench and vibrations of the glass with PET-MAD, 6 runs (117 atoms): 2,475 to 3,810 s each on 4 vCPUs (AMD EPYC).", "r²SCAN relaxation of the glass in the DFT code, 6 runs (117 atoms): 193 to 796 s each on 16 vCPUs (AMD EPYC).", "levels of the glass in the DFT code, once with HSE06 and twice with dielectric-dependent PBE0, 6 runs (117 atoms): 282 to 565 s each on 16 vCPUs (AMD EPYC, Intel Xeon).", "melt and quench of the insulator on the channel with PET-MAD, 10 runs (297 atoms): 1,082 to 5,995 s each on 16 vCPUs (AMD EPYC).", "r²SCAN relaxation of the stack in the DFT code, 10 runs (393 atoms): 210 to 457 s each on 16 vCPUs (AMD EPYC, Intel Xeon)."]}